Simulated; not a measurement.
{"formula": "CaO2", "space_group": "C2/c", "property": "relaxed structure and formation energy", "method": {"name": "r²SCAN", "program": "dft", "known_error": "On oxides and halides in our tests, it missed measured formation enthalpies by 0.07 eV per atom and volumes by 1% on average. Its competing phases and elements may have used one too. Put on one zero, their energies agreed within 0.13 meV per atom in nine of ten, but about one magnetic run in fifty ended in another state."}, "notes": ["A learned potential took the relaxation's first steps, and DFT finished it. No distortion of lower symmetry was looked for, except any that an order of spins or orbitals brings, so the crystal may be unstable against one.", "The hull is built from a list of measured and predicted phases of these elements, in the same method. Most of those were relaxed by a learned potential and then loosely by DFT, which in a few left the potential's cell as it was.", "The formation energy is relative to fcc Ca and O₂ molecules.", "The gap in r²SCAN is typically 20 to 30% too narrow, by our tests."], "structure": {"cell": {"a": 6.768, "b": 3.636, "c": 6.995, "beta": 118.15}, "sites": [["Ca", "4e", 0, 0.1422, 0.25], ["O", "8f", 0.2434, 0.1434, 0.0879]], "relaxed_in": "r²SCAN", "before_relaxation": {"source": "a calculated one from the Open Quantum Materials Database", "space_group": "C2/c", "cell": {"a": 6.718, "b": 3.634, "c": 6.97, "beta": 117.95}, "sites": [["Ca", "4e", 0, 0.1416, 0.25], ["O", "8f", 0.2452, 0.1405, 0.0891]]}}, "values": {"formation_energy_eV_per_atom": -2.157, "energy_above_hull_meV_per_atom": 0, "cohesive_energy_eV_per_atom": 4.75, "band_gap_eV": 3.61, "gap_is_direct": false, "least_direct_gap_eV": 4.22, "density_g_per_cm3": 3.15, "volume_Å3_per_atom": 12.65, "magnetic_order": "none", "dimensions_of_bonding": 3, "is_polar": false, "nearest_neighbours_Å": {"O–O": 1.49, "Ca–O": 2.39}, "neighbours": {"Ca": "8 O (4 at 2.39 and 4 at 2.40 Å)", "O": "1 O at 1.49 Å and 4 Ca (2 at 2.39 and 2 at 2.40 Å)"}, "shortest_distances_of_other_pairs_Å": {"Ca–Ca": 3.62}, "lowest_mixture_of_other_formulas": [{"formula": "CaO", "space_group": "Fm-3m", "share_of_atoms": 0.667, "formation_energy_eV_per_atom": -3.219, "structure_is_from": "the Materials Project"}, {"formula": "O2", "space_group": "C2/m", "share_of_atoms": 0.333, "formation_energy_eV_per_atom": -0.028, "structure_is_from": "the Materials Project"}], "energy_above_that_mixture_meV_per_atom": -2}, "measured": ["Measured on CaO2 (I4/mmm): density 3.23 g/cm³.", "Measured on CaO2 (I4/mmm): formation enthalpy -659.4 kJ/mol (298 K).", "Measured on CaO2 (tetragonal, I4/mmm): formation enthalpy -156.4 kcal/mol (298 K).", "Measured on CaO2 (I4/mmm): formation enthalpy -652.7 kJ/mol (298 K)."], "notes_on_the_results": {"notes": ["Through its 8 O, Ca shares edges with 12 Ca.", "Another structure of this formula, one from OQMD in space group C2/c too, lies 4 meV per atom below the crystal, which counts as a tie, and its volume is about 3% smaller.", "The relaxed crystal is itself among the listed phases, one from OQMD.", "No moments survive from a start with parallel spins.", "The band gap is indirect, from the zone-boundary point k = (1, 0, 0) to a point near k = (0, 0.14, 0). The least direct gap lies at a point near k = (0, 0.21, 0). Here k is in the reciprocal axes of the conventional cell."]}, "run_times": {"relaxation_and_ground_state": ["The learned potential PET-MAD, first guess at the structure, which DFT may not use (6 atoms): 8 s on 4 vCPUs (Intel Xeon).", "r²SCAN single point, 2 runs (6 atoms): 5 s (128 k-points, spin-polarised) and 6 s (480 k-points) on 4 vCPUs (AMD EPYC).", "r²SCAN relaxation (6 atoms, 128 k-points, 5 steps): 6 s on 4 vCPUs (AMD EPYC).", "r²SCAN single point with band energies, 3 runs (6 atoms, 128 k-points): from 5 s (bands at 14 k-points) to 11 s (bands at 223 k-points) on 4 vCPUs (AMD EPYC), summing to 21 s.", "Together these used 3.1 vCPU-minutes."]}}